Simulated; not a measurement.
{"formula": "Ba2MgGe2O7", "space_group": "P-42_1m", "property": "Seebeck coefficient against doping and temperature", "of": {"carriers": "holes"}, "method": {"name": "Boltzmann equation at a constant relaxation time, on HSE06's bands with spin–orbit coupling, as our own script fitted them to its levels and r²SCAN's", "program": "The DFT code and BoltzTraP2 26.3.1", "known_error": "In our only tests with gaps over 1 eV in r²SCAN, on three oxides and TiCoSb, whose gaps reach 2.2 eV, it fell short of all 14 measured coefficients, typically by a third. Our checks add no k-points between the lines that a note describes, so a value can occasionally be off by several times what they show, above all where many bands cross near an edge, as in a supercell."}, "notes": ["Each mass is that of one parabolic band with as many holes and the same conductivity or Seebeck coefficient.", "The values without an axis are for grains of all orientations side by side.", "While one sign of carrier conducts, the coefficient depends on how the relaxation time changes with energy, and not on its length. The second set of values has scattering in proportion to the density of states, which in doped crystals missed measurements by more, nearly always falling short, and sometimes had the wrong sign.", "Doping only moves the Fermi level in the static crystal's bands, which is crude at 10²¹ per cm³. Phonon drag and polarons are left out, and whether the crystal can be so doped or so heated isn't calculated.", "The remaining notes are on the crystal's structure and ground state.", "The gap in r²SCAN is typically 20 to 30% too narrow, by our tests."], "caution": "Some of these results are doubtful; see the notes after them.", "structure": {"cell": {"a": 8.388, "c": 5.562}, "sites": [["Ba", "4e", 0.1651, 0.6651, 0.4911], ["Mg", "2a", 0, 0, 0], ["Ge", "4e", 0.3589, 0.8589, 0.0421], ["O", "2c", 0, 0.5, 0.8394], ["O", "4e", 0.3612, 0.8612, 0.7315], ["O", "8f", 0.0792, 0.1829, 0.8142]], "relaxed_in": "r²SCAN", "starting_structure": "a calculated one from the Materials Project"}, "values": {"net_doping_per_cm3": [1e+18, 1e+19, 1e+20, 1e+21], "seebeck_coefficient_microvolt_per_K": {"300 K": [790, 591, 392, 193], "600 K": [847, 648, 450, 252], "900 K": [886, 687, 489, 291]}, "seebeck_coefficient_with_scattering_by_density_of_states_microvolt_per_K": {"300 K": [770, 572, 373, 174], "600 K": [827, 629, 430, 232], "900 K": [871, 673, 475, 278]}, "seebeck_coefficient_by_axis_microvolt_per_K": {"a": {"300 K": [798, 600, 402, 208], "600 K": [880, 682, 483, 287], "900 K": [917, 719, 521, 323]}, "c": {"300 K": [785, 586, 388, 185], "600 K": [822, 624, 425, 224], "900 K": [855, 657, 458, 259]}}, "conductivity_over_relaxation_time_1e18_per_ohm_m_s": {"300 K": [0.0022, 0.022, 0.22, 2.1], "600 K": [0.0014, 0.014, 0.14, 1.4], "900 K": [0.0011, 0.011, 0.11, 1.0]}, "conductivity_over_relaxation_time_by_axis_1e18_per_ohm_m_s": {"a": {"300 K": [0.0012, 0.012, 0.12, 1.1], "600 K": [0.00091, 0.0091, 0.091, 0.88], "900 K": [0.00078, 0.0078, 0.078, 0.77]}, "c": {"300 K": [0.0044, 0.044, 0.44, 4.1], "600 K": [0.0025, 0.025, 0.25, 2.3], "900 K": [0.0016, 0.016, 0.16, 1.5]}}, "fermi_level_below_the_valence_band_top_eV": {"300 K": [-0.19, -0.13, -0.07, 0.0], "600 K": [-0.42, -0.31, -0.19, -0.06], "900 K": [-0.68, -0.5, -0.32, -0.14]}, "conductivity_mass_in_electron_masses": {"300 K": [13, 13, 13, 13], "600 K": [20, 20, 20, 21], "900 K": [27, 27, 27, 28]}, "seebeck_mass_in_electron_masses": {"300 K": [9.9, 9.9, 9.8, 9.0], "600 K": [7.7, 7.7, 7.7, 7.4], "900 K": [7.0, 7.0, 6.9, 6.8]}, "highest_power_factor_over_relaxation_time_1e10_W_per_m_K2_s": {"300 K": 7.8, "600 K": 8.6, "900 K": 8.6}, "doping_at_that_power_factor_per_cm3": {"300 K": 1e+21, "600 K": 1e+21, "900 K": 1e+21}, "seebeck_coefficient_at_that_power_factor_microvolt_per_K": {"300 K": 193, "600 K": 252, "900 K": 291}, "gap_of_these_bands_eV": 5.5}, "ground_state": {"method": "r²SCAN", "program": "dft", "energy_above_hull_meV_per_atom": 0, "magnetic_order": "none"}, "notes_on_the_results": {"notes": ["The holes are so heavy that they may hop rather than move in bands, which the calculation assumes.", "The bands are r²SCAN's, corrected by a fit to HSE06's own levels at 35 k-points. Near the edges the fit misses a point that is left out of it by about 3 meV, on average.", "The bands have a gap of 5.50 eV, against a gap of 4.41 eV in r²SCAN with spin–orbit coupling.", "Within 0.3 eV of their top, the valence bands have maxima at Z (one valley), at A (one valley, 0.02 eV lower), at Z (one valley, 0.03 eV lower), at Z (one valley, 0.06 eV lower) and further off at other points. Valleys with a barrier of under 15 meV between them count as one. Where two bands cross, the interpolation can make the crossing look like a valley.", "The sums count the calculated bands' states within 1.2 eV of the band edges, with BoltzTraP2's limit on the Fermi function's argument (fd._FD_XMAX) set to 60. For the second set, our script finds the mean squared velocity at each energy in bins of 0.005 meV, on up to eight randomly shifted k-meshes.", "BoltzTraP2 interpolated the bands from 229 k-points that symmetry leaves distinct, and misses further points near the edges by about 2 meV. The crystal's lattice planes lie up to 8.4 Å apart, so each k-point near a band edge was put on a line of 20 across the zone, at right angles to those planes. As a check, the sums were repeated with lines of half as many, with other random shifts. That changes the given tables of Seebeck coefficients and conductivities by 1% or less, with a coefficient's size taken as at least 86 μV/K and at most 500.", "The highest power factor is sought among the dopings of 10¹⁷ to 10²¹ per cm³ that give the coefficient the carriers' own sign, and leave the Fermi level within 0.5 eV of the gap. At 300, 600 and 900 K it is still rising at one of those limits."]}, "run_times": {"this_property": ["r²SCAN+SOC single point with band energies, 5 runs (24 atoms, 24 k-points): from 17 s (bands at 5 k-points) to 65 s (bands at 57 k-points) on 16 vCPUs (AMD EPYC), summing to 2.9 min.", "Gaussian-process model of a hybrid's correction to the bands, 3 runs: 2 s each on 4 vCPUs (AMD EPYC), summing to 6 s.", "HSE06+SOC single point with band energies, 3 runs (24 atoms, 8 k-points, light settings): from 2.1 min (bands at 9 k-points) to 2.5 min (bands at 12 k-points) on 32 vCPUs (AMD EPYC), summing to 6.9 min.", "r²SCAN+SOC single point with band energies, 3 runs (24 atoms, 24 k-points, bands at 63 k-points): 2.0 to 3.0 min each on 16 vCPUs (Intel Xeon), summing to 7.8 min.", "BoltzTraP2, band interpolation and Boltzmann transport, 2 runs (24 atoms, 48 bands): 58 s (229 irreducible k-points) and 60 s (125 irreducible k-points) on 4 vCPUs (Intel Xeon).", "BoltzTraP2, band interpolation and search for valleys (24 atoms, 48 bands, 46 irreducible k-points): 3 s on 4 vCPUs (Intel Xeon).", "Together these used 6.6 vCPU-hours."]}}